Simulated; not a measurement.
{"series": "Loss of nPr from Bi(nPr)Z2 as a radical, in the gas", "what_changes": "the ligand Z, which stays", "about": "These values are gathered from the members' own records, and the series may have further members that aren't given here. A pair of members is compared in the methods that have both. The methods disagree on it if two put it in opposite orders, each by more than any stated margin, and it's otherwise too close to tell if one is within that margin. Signs are counted likewise. A percentage is null where the mean size is within the margin. Agreement between methods doesn't show that they're right.", "quantities": [{"quantity": "the reaction's enthalpy at 298 K, in kJ/mol", "methods_and_checks": ["Single points, in Gaussian bases, on PBE0-D3(BJ) structures, with shared vibrational and spin–orbit terms. CCSD(T) is in a triple-zeta basis, with MP2's correction to quadruple zeta. A member may never have been made. The check that follows covers only the members that are marked as within it. On 36 measured main-group bond enthalpies (nearly all to H, halogens or alkyls, and none of them to Ga or In), ωB97M-V is off by a mean of 10 kJ/mol (3.1%), and passes the marks that were set beforehand."], "members": [{"member": "BiH2(nPr) (Z = H)", "ωB97M-V": 191.3, "PBE0-D3(BJ)": 189.4, "r²SCAN-D4": 173.2, "ωB97M(2)": 200.1, "CCSD(T)": 198.0}, {"member": "BiMe2(nPr) (Z = Me)", "ωB97M-V": 199.9, "PBE0-D3(BJ)": 196.3, "r²SCAN-D4": 181.0, "ωB97M(2)": 209.0, "CCSD(T)": 207.0}, {"member": "Bi(nPr)3 (Z = nPr, propyl)", "ωB97M-V": 201.0, "PBE0-D3(BJ)": 196.5, "r²SCAN-D4": 181.1, "ωB97M(2)": 210.1, "CCSD(T)": 207.6}, {"member": "Bi(nPr)Cl2 (Z = Cl)", "ωB97M-V": 200.1, "PBE0-D3(BJ)": 197.7, "r²SCAN-D4": 182.3, "ωB97M(2)": 209.9, "CCSD(T)": 208.7}], "agreement": {"margin": 4.0, "all methods": {"on_each_member's_sign": {"agree": 4, "disagree": 0}, "on_each_pair's_order": {"agree": 3, "disagree": 0, "too_close_to_tell": 3}}, "PBE0-D3(BJ) against ωB97M-V": {"on_each_member's_sign": {"agree": 4, "disagree": 0}, "on_each_pair's_order": {"agree": 3, "disagree": 0, "too_close_to_tell": 3}, "mean_difference": -3.1, "mean_absolute_difference_as_percent_of_the_mean_size": 1.6, "mean_absolute_difference_in_changes_between_members_as_percent_of_their_mean_size": 30.7}, "r²SCAN-D4 against ωB97M-V": {"on_each_member's_sign": {"agree": 4, "disagree": 0}, "on_each_pair's_order": {"agree": 3, "disagree": 0, "too_close_to_tell": 3}, "mean_difference": -18.7, "mean_absolute_difference_as_percent_of_the_mean_size": 9.4, "mean_absolute_difference_in_changes_between_members_as_percent_of_their_mean_size": 24.2}, "ωB97M(2) against ωB97M-V": {"on_each_member's_sign": {"agree": 4, "disagree": 0}, "on_each_pair's_order": {"agree": 3, "disagree": 0, "too_close_to_tell": 3}, "mean_difference": 9.2, "mean_absolute_difference_as_percent_of_the_mean_size": 4.6, "mean_absolute_difference_in_changes_between_members_as_percent_of_their_mean_size": 10.2}, "CCSD(T) against ωB97M-V": {"on_each_member's_sign": {"agree": 4, "disagree": 0}, "on_each_pair's_order": {"agree": 3, "disagree": 0, "too_close_to_tell": 3}, "mean_difference": 7.25, "mean_absolute_difference_as_percent_of_the_mean_size": 3.7, "mean_absolute_difference_in_changes_between_members_as_percent_of_their_mean_size": 21.8}}}, {"quantity": "the length of the bond that breaks, in Å", "methods_and_checks": ["Relaxed in PBE0-D3(BJ), in the DFT code. On 33 measured gas-phase bond lengths, PBE0-D3(BJ) is off by a mean of 0.009 Å (0.5%), and passes the marks that were set beforehand."], "members": [{"member": "BiH2(nPr) (Z = H)", "PBE0-D3(BJ)": 2.261}, {"member": "BiMe2(nPr) (Z = Me)", "PBE0-D3(BJ)": 2.26}, {"member": "Bi(nPr)3 (Z = nPr, propyl)", "PBE0-D3(BJ)": 2.268}, {"member": "Bi(nPr)Cl2 (Z = Cl)", "PBE0-D3(BJ)": 2.249}]}]}